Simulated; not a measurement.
{"formula": "Ca3Mn2O6", "space_group": "I4/mmm", "property": "Bader charges", "method": {"name": "r²SCAN+U (U = 1.7 eV on Mn), with Bader's analysis of the density", "program": "our DFT code", "known_error": "In our tests on over 100 crystals, our DFT code's and VASP's mean charges of an element differed by 0.01 e in the median, and by about 0.3 e at most, in perchlorates, where our DFT code's match a calculation with all the electrons."}, "notes": ["Sites are numbered by element in the order of the structure's list, and are given only where an element's atoms differ by 0.05 e or more.", "A Bader charge is not an oxidation state: in a salt it's usually smaller, and in an alloy it also counts how the atoms share the space.", "Our own script averages the atoms' charges, and gives any maximum of the density on a bond between two like atoms of a non-metal or metalloid to those atoms.", "The remaining notes are on the crystal's structure and ground state.", "In our tests on oxides, the gap in r²SCAN with a U missed measured ones by 0.5 eV on average, and was about as often too wide as too narrow.", "r²SCAN+U can choose the wrong magnetic order, or give one to a crystal that really has none."], "caution": "The crystal's structure or ground state is in some doubt; see the notes after the results.", "values": {"mean_charges_e": {"Ca": 1.58, "Mn": 1.73, "O": -1.37}, "charges_of_unlike_sites_e": {"O1": -1.45, "O2": -1.33}, "mean_basin_volumes_Å3": {"Ca": 11.8, "Mn": 8.7, "O": 13.5}}, "structure": {"cell": {"a": 3.733, "c": 19.165}, "sites": [["Ca", "2a", 0, 0, 0], ["Ca", "4e", 0, 0, 0.1854], ["Mn", "4e", 0, 0, 0.4056], ["O", "4e", 0, 0, 0.3014], ["O", "8g", 0, 0.5, 0.0809]], "relaxed_in": "r²SCAN+U (U = 1.7 eV on Mn)", "starting_structure": "a calculated one from the Alexandria database"}, "ground_state": {"method": "r²SCAN+U", "program": "our DFT code", "energy_above_hull_meV_per_atom": 62, "magnetic_order": "antiferromagnetic"}, "notes_on_the_results": {"notes": ["The remaining notes are on the crystal's structure and ground state.", "Another structure of this formula, one built by analogy in space group R-3c, lies 52 meV per atom below the crystal."]}, "run_times": {"this_property": ["Our DFT code, r²SCAN+U single point with Bader charges (22 atoms, 189 k-points, spin-polarised): 21 s on 16 vCPUs (AMD EPYC)."]}}